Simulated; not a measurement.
{"step": "HCN* → CN* + H*", "face": "Ti₅Si₃(0001)", "about": "Part of a network of reactions for the thermal atomic layer deposition of Ti5Si3 on itself. The slab was cut from the crystal at rev-vdW-DF2's lattice (a = 7.444, c = 5.105 Å), and is 7.7 Å thick, with its lowest 53% of atoms held and Si and Ti outermost. In rev-vdW-DF2 it had the lowest surface energy of 13 endings of 3 low-index faces that aren't polar, each in its smallest cell, at chemical potentials midway between those of the film's equilibria with its two neighbouring solids. It's a magnet in rev-vdW-DF2, with up to 0.3 μB on an atom, and the learned potentials that proposed its structures take no spin. In rev-vdW-DF2's tests of this slab with Cl, CO and an adatom, a finer k-mesh than the energies' moved an energy of adsorption by up to 0.005 eV (0.2%), and more held layers by 0.08 eV (3.8%), where the percentages are of those energies' mean size. The moments lie in the slab's held underside, and the calculated crystal has none. They vary by a few μB a cell with the method and the k-mesh, at little cost in energy. r²SCAN+rVV10 would make the clean slab a stronger magnet, and 10 meV an atom lower than without spin, but that state isn't used.", "method": "Plane-wave PAW DFT in our DFT code. rev-vdW-DF2 made the structures and vibrations, from starts that learned potentials proposed, and r²SCAN+rVV10, optB88-vdW and RPBE are single points on those structures. optB88-vdW is close kin to rev-vdW-DF2, so their agreement shows little, and RPBE has no dispersion, so it binds large fragments too weakly. A star marks what is adsorbed. Each fragment is alone in its cell on a clean face, where a film that grows is crowded and rough. Energies are electronic, with no zero-point energy unless they say so. The slab is Ti54Si36, with its lowest 48 atoms held, in a cell of 1.44 nm² by 22.5 Å, with a dipole correction. Its k-mesh is 2×2 shifted for structures and 3×3 shifted for energies, which are extrapolated from a Gaussian smearing of 0.2 eV. Each energy had a search for lower electronic states. rev-vdW-DF2's also tested for a magnet, and the other methods have spin only where it found one. Wavenumbers are with the slab held still, so by the reduced mass the stretch of a bond to one of its atoms is too low, by up to about half where that atom is much the lighter. Reactants and products are each at their lowest found, and apart, from runs that aren't among those timed here. Free molecules and solids were relaxed in rev-vdW-DF2 too, in cells and meshes of their own, and each method has one cutoff for them and the slab. Atoms count as bonded within 1.22 times the sum of their covalent radii plus 0.1 Å, and hollows of different stacking aren't told apart.", "search": "The learned potential PET-MAD began 18 scans and 40 guesses with the bonds half made, and refined the lowest, which it also tried at 24 other places. Another learned potential climbed from 32 copies of the lowest tops. DFT tried 2 of the lowest paths, and a lower one may exist. Moves between sites and conformers are taken to be faster than the step. One calculator jumped between all these structures, which is the likely cause of any warning on its trajectory's energy.", "known_errors": ["Against 15 barriers of small molecules on Ru, Rh, Ir and NiAl, derived from measurements (three are those of functionals that match molecular beams, one of them RPBE), the mean absolute error was 0.41 eV (46% of the mean size) in rev-vdW-DF2, 0.50 (55%) in r²SCAN+rVV10, 0.35 (39%) in optB88-vdW and 0.16 (18%) in RPBE. On average rev-vdW-DF2 put the 7 from the gas 0.56 eV (77%) too low, the 5 splittings on the surface 0.29 eV (31%) too low and the 3 recombinations 0.28 eV (22%) too high. In rev-vdW-DF2, 29 differences between them of over 0.2 eV (0.87 on average) were 58% off, and 86% had the right sign. So rev-vdW-DF2 missed our pass mark (0.2 eV and 25%, with differences under 50% off and 85% right in sign). RPBE met it. Trends between faces are barely tested. No measured case had a halogen, a precursor or a large ligand, or was on Mo or a silicide.", "A random 162 steps were searched again on PET-MAD alone, about three times as hard and from another seed. In rev-vdW-DF2 its top was over 0.1 eV lower (about 14% of a typical barrier) in 24, and that much higher in 11. Only 10 of the lower ones were converged saddles that lead to the products, and those were at most 0.5 eV lower.", "As a test of the program alone, VASP made r²SCAN+rVV10 single points on the same structures for 1099 steps of smaller fragments without spin. Its barriers differed from our DFT code's by a mean 0.004 eV (0.6% of their mean size), and by at most 0.03."], "outcome": "The top is a saddle that was converged on DFT's forces, with a negative curvature along its mode. DFT relaxations from its two sides gave the structures before and after it. Those could stop at 0.05 eV/Å, so either may be a shelf and no true minimum.", "top_above_the_reactants_eV": {"rev-vdW-DF2": 1.8, "r²SCAN+rVV10": 1.88, "optB88-vdW": 1.84, "RPBE": 1.8, "range": "0.08 eV, 4% of their mean size (0.08 eV without RPBE)"}, "top_above_the_free_molecule_eV": {"rev-vdW-DF2": -2.4, "r²SCAN+rVV10": -2.55, "optB88-vdW": -2.22, "RPBE": -1.43, "range": "1.12 eV, 52% of their mean size (0.33 eV without RPBE)", "signs": "agree"}, "reaction_energy_eV": {"rev-vdW-DF2": -0.12, "r²SCAN+rVV10": -0.15, "optB88-vdW": -0.12, "RPBE": -0.03, "range": "0.12 eV, 114% of their mean size (0.03 eV without RPBE)", "signs": "too near zero to tell"}, "rates": {"about": "By transition-state theory, at kT/h over the highest in free energy of the top and the two sides, with no tunnelling, diffusion or count of equivalent paths. Where two fragments meet, a constant is per site, and is to be multiplied by both coverages. The adsorbate's atoms vibrate harmonically on a rigid slab, with imaginary modes and those under 50 cm⁻¹ raised to that, which understates the entropy of what is loosely bound.", "°C": [200, 300, 400], "forward": {"rev-vdW-DF2_zero_point_change_to_the_top_eV": -0.18, "rev-vdW-DF2_prefactor_over_the_top_at_300_°C_per_s": "1.6e+13", "log10_rate_constant_per_s": {"rev-vdW-DF2": [-4.1, -1.0, 1.2], "r²SCAN+rVV10": [-4.9, -1.7, 0.6], "optB88-vdW": [-4.5, -1.4, 0.9], "RPBE": [-4.1, -1.0, 1.2], "range": [0.8, 0.7, 0.6], "range_without_RPBE": [0.8, 0.7, 0.6]}}, "backward": {"rev-vdW-DF2_zero_point_change_to_the_top_eV": -0.08, "rev-vdW-DF2_prefactor_over_the_top_at_300_°C_per_s": "1.5e+13", "log10_rate_constant_per_s": {"rev-vdW-DF2": [-6.5, -3.0, -0.5], "r²SCAN+rVV10": [-7.6, -3.9, -1.3], "optB88-vdW": [-7.0, -3.4, -0.9], "RPBE": [-5.6, -2.2, 0.1], "range": [2.0, 1.7, 1.4], "range_without_RPBE": [1.1, 0.9, 0.8]}}, "from_the_gas": {"about": "Of an ideal gas that is trapped at every collision, and then either leaves or takes this step, on 15 sites a nm².", "collisions_per_site_and_s_at_10_Pa": [16000.0, 14000.0, 13000.0], "log10_chance_per_collision": {"rev-vdW-DF2": [0.0, 0.0, 0.0], "r²SCAN+rVV10": [0.0, 0.0, 0.0], "optB88-vdW": [0.0, 0.0, 0.0], "RPBE": [0.0, 0.0, 0.0], "range": [0.0, 0.0, 0.0], "range_without_RPBE": [0.0, 0.0, 0.0]}}}, "in_rev-vdW-DF2": {"apart": {"HCN*": "C to 1 Si and 2 Ti; N to 3 Ti", "CN*": "C to 1 Si and 2 Ti; N to 3 Ti", "H*": "H to 3 Ti"}, "along_the_path": {"before": {"eV_against_the_top_on_the_structures_mesh": -1.12, "parting_C1–H2_Å": 1.12, "bonded": "C to 3 Ti; N to 1 Si and 2 Ti"}, "top": {"eV_against_the_top_on_the_structures_mesh": 0.0, "parting_C1–H2_Å": 1.51, "bonded": "C to 3 Ti; H to 2 Ti; N to 1 Si and 2 Ti"}, "after": {"eV_against_the_top_on_the_structures_mesh": -0.32, "parting_C1–H2_Å": 2.5, "bonded": "C to 3 Ti; H to 1 Si and 1 Ti; N to 1 Si and 2 Ti"}}, "at_the_top": {"bonds_to_the_slab_Å": {"C1–Ti(s)": [1.98, 2.14, 2.22], "H2–Ti(s)": [1.89, 2.13], "N3–Si(s)": [1.95], "N3–Ti(s)": [2.17, 2.19]}, "own_bonds_Å": {"C1–N3": 1.32}, "bader_charge_e": "not given, as its basins were doubtful", "work_function_eV": {"clean": 4.54, "with_it": 4.66}, "d_band_centre_of_the_bonded_atoms_when_clean_eV": 0.95, "moment_of_the_cell_μB": {"clean": 2.07, "with_it": 1.56}, "largest_move_of_a_slab_atom_Å": 0.24, "wavenumbers_cm-1": "943i 294 310 386 427 503 670 1253 1305", "structure_Å": "C1 0.00 0.00 0.97; H2 -0.04 1.51 1.03; N3 1.16 -0.60 1.20; Ti(s) -0.01 -1.79 -0.21; Ti(s) -1.43 0.88 -0.08; Ti(s) 1.60 0.98 -0.22; Si(s) 2.50 -1.39 0.02"}}, "notes": ["No barrier was sought between the gas and its adsorbed state."], "doubts": ["Some of these results are doubtful; see the notes after them."], "notes_on_the_results": {"doubts": ["HCN* has no spin in r²SCAN+rVV10, which would make the slab a stronger magnet. Its energy includes rev-vdW-DF2's change with spin less the clean slab's, of -0.01 eV.", "HCN* had the program's warning on its electronic state: unconfirmed state.", "CN* has no spin in r²SCAN+rVV10, which would make the slab a stronger magnet. Its energy includes rev-vdW-DF2's change with spin less the clean slab's, of 0.00 eV.", "CN* had the program's warning on its electronic state: unconfirmed state.", "H* has no spin in r²SCAN+rVV10, which would make the slab a stronger magnet. Its energy includes rev-vdW-DF2's change with spin less the clean slab's, of -0.03 eV.", "H* had the program's warning on its electronic state: changed order, unconfirmed state.", "The top has no spin in r²SCAN+rVV10, which would make the slab a stronger magnet. Its energy includes rev-vdW-DF2's change with spin less the clean slab's, of -0.01 eV.", "The top had the program's warning on its electronic state: unconfirmed state."]}, "run_times": ["a search for a fragment's poses with the learned potential PET-MAD (93 atoms): 252 s on 16 vCPUs (AMD EPYC).", "a search for a step's saddles with the learned potential PET-MAD (93 atoms): 557 s on 16 vCPUs (AMD EPYC).", "rev-vdW-DF2 search for a saddle and its ends in our DFT code, with the learned potential PET-MAD choosing the steps (93 atoms): 1,189 s on 16 vCPUs (AMD EPYC).", "rev-vdW-DF2 relaxation of a slab in our DFT code (90 atoms): 360 s on 16 vCPUs (AMD EPYC).", "rev-vdW-DF2 single point on a slab in our DFT code, with a search for lower electronic states, 5 runs (90 to 93 atoms): 104 to 3,156 s each on 16 vCPUs (AMD EPYC, Intel Xeon).", "r²SCAN+rVV10 single point on a slab in our DFT code, with a search for lower electronic states, 2 runs (90 to 93 atoms): 187 to 261 s each on 16 vCPUs (AMD EPYC, Intel Xeon).", "optB88-vdW single point on a slab in our DFT code, with a search for lower electronic states, 2 runs (90 to 93 atoms): 1,302 to 1,603 s each on 16 vCPUs (AMD EPYC, Intel Xeon).", "RPBE single point on a slab in our DFT code, with a search for lower electronic states, 2 runs (90 to 93 atoms): 799 to 1,363 s each on 16 vCPUs (AMD EPYC).", "searches for saddles and their ends with a learned potential, and not DFT (93 atoms): 15 s on one shared H100.", "rev-vdW-DF2 force constants of an adsorbate by finite differences in our DFT code (93 atoms): 511 s on 16 vCPUs (AMD EPYC)."]}